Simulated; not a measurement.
{"formula": "VCo3Ni4", "space_group": "I4/mmm", "property": "magnetic ground state among collinear orders", "method": {"name": "r²SCAN", "program": "dft", "known_error": "On metals of V to Ni other than oxides and halides in our tests, it told rightly whether a magnet has a net moment or is an antiferromagnet in 82 of 96, made strong magnets' net moments 14% too large on average, and gave moments to 13 of 22 that have no magnetic order. Its competing phases and elements may have used any of our builds. Put on one zero, their energies agreed within 0.13 meV per atom in nine of ten, but about one magnetic run in fifty ended in another state."}, "notes": ["The moments are spins alone, and a site's is that within a sphere whose radius is about 0.4 of its atom's shortest bond.", "A label such as Co1 counts that element's sites, in the structure's order.", "Moments that are too large can reverse the polarisation's sign, as they do in iron.", "r²SCAN puts the magnetic metals Cr, Fe and Co too low in energy beside many of their compounds, so one that has been made can seem unstable, most of all where that element is among its competing phases.", "In our tests r²SCAN made most magnetic metals' net moments too large, a few by over half. A weak moment can be several times too large, and even a large one may not be real."], "caution": "Some of these results are doubtful; see the notes after them.", "structure": {"cell": {"a": 3.454, "c": 14.547}, "sites": [["V", "2a", 0, 0, 0], ["Co", "2b", 0, 0, 0.5], ["Co", "4e", 0, 0, 0.2515], ["Ni", "8g", 0, 0.5, 0.1243]], "relaxed_in": "r²SCAN", "starting_structure": "a calculated one from the Alexandria database"}, "values": {"magnetic_order": "ferrimagnetic", "kind_of_order_is_decided_in_this_method": true, "net_moment_μB_per_formula_unit": 6.54, "magnetisation_T": 0.88, "site_moments_μB": {"V": -0.62, "Co1": 1.43, "Co2": 2.07, "Ni": 0.56}, "spin_polarisation_at_fermi_level_percent": -34, "list_of_orders": [{"order": "parallel spins on Co1 and Co2 with V opposed", "energy_meV_per_magnetic_atom": 0}, {"order": "spins opposed in all of the Co1–V pairs at 2.44 Å, none of the Co2–Co2 pairs at 2.44 Å and half of the Co1–Co2 pairs at 3.62 Å", "energy_meV_per_magnetic_atom": 18.5}, {"order": "spins opposed in half of the Co2–Co2 pairs at 2.44 Å and all of the Co1–Co2 pairs at 3.62 Å (no moment on V)", "energy_meV_per_magnetic_atom": 75}]}, "ground_state": {"method": "r²SCAN", "program": "dft", "energy_above_hull_meV_per_atom": 61}, "notes_on_the_results": {"notes": ["By their coarse meshes of k-points, the list's energies can be several meV off.", "The polarisation is averaged over about 0.1 eV, and is negative since it favours the minority spin.", "Spins are opposed in all of the Co1–V pairs at 2.44 Å and in none of the Ni–Ni pairs at 2.44 Å.", "This is the lowest state found from 12 collinear starts. The list's distances and energies, per V or Co or Ni atom, are from rougher runs with fewer k-points, on the structure relaxed from parallel spins. With the two compared states relaxed and with the full k-points, the best other state whose large spins aren't parallel lies 17.4 meV per V or Co or Ni atom higher. The list leaves out further states, from +77 up."]}}